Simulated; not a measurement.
{"formula": "CaYPt", "space_group": "C2/m", "property": "electric field gradients and quadrupole couplings", "method": {"name": "r²SCAN", "program": "dft", "known_error": "These runs use's own PAW data, which differ from the ground state's."}, "notes": ["The gradients are for atoms at rest. Vzz is the tensor's principal value of largest size. A coupling is the size of eQVzz/h, for the isotope's tabulated quadrupole moment Q (Stone, IAEA, INDC(NDS)-0833, 2021).", "Spin–orbit coupling is left out, which can move the gradients at and beside Pt. In our tests it moved some heavy elements' by next to nothing, and Bi's in Bi₂Se₃ by over half.", "We haven't compared a gradient at Pt with measurement, so the known error doesn't cover it."], "caution": "Some of these results are doubtful; see the notes after them.", "values": {"sites": {"Ca": {"Vzz_1e21_V_per_m2": -5.33, "asymmetry": 0.27, "isotope": "43Ca", "quadrupole_coupling_size_MHz": 5.26, "highest_NQR_line_MHz": 1.12}, "Y": {"Vzz_1e21_V_per_m2": 9.92, "asymmetry": 0.38}, "Pt": {"Vzz_1e21_V_per_m2": 18.5, "asymmetry": 0.62, "Vzz_axis": "along b"}}}, "structure": {"cell": {"a": 7.238, "b": 8.408, "c": 5.867, "beta": 100.89}, "sites": [["Ca", "4i", 0.2261, 0, 0.4343], ["Y", "4g", 0, 0.294, 0], ["Pt", "4i", 0.1819, 0, 0.9187]], "relaxed_in": "r²SCAN", "starting_structure": "a calculated one from the Alexandria database"}, "ground_state": {"method": "r²SCAN", "program": "dft", "energy_above_hull_meV_per_atom": 62, "magnetic_order": "none"}, "notes_on_the_results": {"notes": ["By Löwdin's projections in the DFT code, Pt's d orbitals hold 9.08 electrons, and dxy + dx²−y² − (dxz + dyz)/2 − dz² is +0.01, with z along the axis of Vzz. These counts move charge from anions to cations, so they compare only between sites with like neighbours, and to about 0.03 electron. A positive imbalance makes Vzz more positive, but uneven p orbitals, which aren't counted, often outweigh it.", "The gradient at Pt is what is left of large parts that cancel.", "At Ca and Y, a coarser mesh of k-points may change the gradient by up to a quarter, or by 0.04 × 10²¹ V/m² where it is small.", "The remaining notes are on the crystal's structure and ground state.", "Another structure of this formula, one from OQMD in space group Pnma, lies 52 meV per atom below the crystal."]}, "run_times": {"this_property": ["r²SCAN single point with electric field gradients (6 atoms, 2,376 k-points): 2.4 min on 4 vCPUs (Intel Xeon).", "r²SCAN single point with electric field gradients on a coarser k-mesh as a check (6 atoms, 1,152 k-points): 2.0 min on 4 vCPUs (Intel Xeon).", "r²SCAN single point (6 atoms, 504 k-points): 49 s on 4 vCPUs (Intel Xeon).", "Together these used 21 vCPU-minutes."]}}